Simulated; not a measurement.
{"material": "P4/nmm LaOF(001) on Fm-3m Ag(100)", "what": "A dielectric film's permittivity, and the inverse capacitance of its ideal interface, calculated in r²SCAN+rVV10", "check_against_measurements": "The interface capacitance from this method failed its check against measurements, so it is only an ideal, abrupt interface's and shouldn't be taken for a real device's. On six measured capacitors it did worse than guessing, being about 60 m²/F too low for two of amorphous Al₂O₃, for which sapphire stood in, and from 7 too low to 9 too high for the others. The permittivities were far better than guessing, but also missed the bars that were set beforehand: the static one through a few crystals with soft modes, and the electronic one narrowly.", "cell": {"method": "Both lattices are from r²SCAN+rVV10 in VASP, and the electrode is strained to fit the film. This is the pair's smallest fit, whose faces needn't be those that would grow. The learned potential PET-MAD, with D3's dispersion, relaxed 32 placings and chose the endings and how the two lie. r²SCAN+rVV10 in our DFT code then relaxed the stack to 0.01 eV/Å, within any symmetry that it nearly had, and with the electrode's last 3 Å held where that potential left it. The DFT runs have no spin. It wasn't searched for unstable modes, and nothing tests whether the two would react.", "film": {"bulk_lattice_lengths_A": [4.059, 4.059, 5.797], "atoms": 24, "thickness_between_outer_atoms_A": 22.3, "plane_at_the_interface_before_relaxing": "1 F"}, "electrode": {"bulk_lattice_lengths_A": [4.083, 4.083, 4.083], "atoms": 10, "thickness_between_outer_atoms_A": 8.2, "plane_at_the_interface_before_relaxing": "2 Ag", "strain_in_the_plane": "−0.6% and −0.6%"}, "shortest_distance_across": "2.40 Å, from the electrode's Ag to the film's F"}, "definitions": "The permittivity is along the film's normal. For a film of thickness t, 1/C per area is t/(ε ε₀) plus this one interface's inverse capacitance, and a capacitor's other interface adds its own. t counts from where the film would begin if all its atoms had the density of its middle, and each Å by which that plane is moved into the film adds 11.29/ε m²/F. A negative value only means that the film acts thinner than t. The added oxide thickness is the same quantity in Å of SiO₂. The electrode's imperfect screening is included. A small part of that, the Fermi level's rise within its bands, was worked out from its levels outside the program. Here t counts from 1.76 Å above the electrode's highest atom. Our DFT code's own output counts t from the input's dielectric_boundary, midway between the two sides, and lacks that small part, so it prints another value.", "with_relaxed_ions": {"method": "r²SCAN+rVV10, on 7×7 k-points with 0.15 eV of Gaussian smearing. A charged sheet over the film draws in 3×10¹² electrons per cm², and the values come from a straight line through the potential's change in the film. The ions relax in its field, at 0 K, with the film free along its normal and in shear but clamped in its plane. Constant forces cancel those that the first relaxation left.", "program": "Our DFT code (PAW, 500 eV)", "known_error": "The permittivity was a median of 4% from measurements at room temperature, on 39 crystals, but four of the five measured above 30 came out 18 to 110% too high. The inverse capacitance failed its check, and in trials on about 40 stacks a thicker film, a tighter relaxation or an electrode's finer k-mesh moved it by up to 0.8 m²/F, but for one that then fell into another structure.", "warnings": ["Some of these results are doubtful; see the notes after them."], "errors_from_the_lines_bend_and_any_leak_alone": {"permittivity": 0.5, "inverse_capacitance_m2_per_F": 0.6}, "static_permittivity": 10.7, "inverse_interface_capacitance_m2_per_F": 0.7, "added_oxide_thickness_A": 0.3, "notes_on_the_results": {"warnings": ["The gate stack's results may be inaccurate because the permittivity varies by 4.9% near the middle of the film. Use a thicker film of one material."]}}, "with_frozen_ions": {"method": "r²SCAN+rVV10, on 7×7 k-points with 0.15 eV of Gaussian smearing. A charged sheet over the film draws in 3×10¹² electrons per cm², and the values come from a straight line through the potential's change in the film. The ions are frozen.", "program": "Our DFT code (PAW, 500 eV)", "known_error": "The permittivity was 5% too high on average, against 36 measured crystals. This inverse capacitance wasn't compared with measurements. A k-mesh twice as fine moved it by up to 0.3 m²/F on ten electrodes. VASP repeated it within 0.5 on five of the six stacks that had a value in both codes.", "warnings": ["Some of these results are doubtful; see the notes after them."], "errors_from_the_lines_bend_and_any_leak_alone": {"permittivity": 0.06, "inverse_capacitance_m2_per_F": 0.8}, "electronic_permittivity": 3.15, "inverse_interface_capacitance_m2_per_F": 2.0, "added_oxide_thickness_A": 0.7, "notes_on_the_results": {"warnings": ["The gate stack's results may be inaccurate because the permittivity varies by 1.8% near the middle of the film. Use a thicker film of one material."]}}, "bulk_crystal": {"method": "The dielectric response of the film's bulk crystal in r²SCAN+rVV10, along the film's normal, at 0 K and in a fixed cell", "program": "our DFT code", "known_error": "Against measurements, the electronic value was 5% too high on average (41 crystals). The static one was a median of 5% off (43), but up to 60% too high where a mode is soft, and over three times too high in rutile.", "pressure_at_this_lattice_GPa": 0.3, "static_permittivity": 10.7, "electronic_permittivity": 3.15}, "structure": {"about": "As relaxed above. The first 24 atoms are the film's.", "cell_in_the_plane_A": [[4.059, 0.0], [0.0, 4.059]], "symbols": "F La O O La F F La O O La F F La O O La F F La O O La F Ag Ag Ag Ag Ag Ag Ag Ag Ag Ag", "positions_A": "0.03 4.05 38.88; 4.09 2.03 37.54; 4.09 0.00 36.13; 2.07 2.03 36.41; 2.07 4.05 35.00; 0.04 0.00 33.30; 2.06 2.03 33.42; 0.04 2.03 31.71; 0.03 0.00 30.43; 2.06 2.03 30.47; 2.06 0.00 29.19; 0.03 0.00 27.54; 2.06 2.03 27.56; 0.03 2.03 25.90; 0.03 0.00 24.63; 2.06 2.03 24.66; 2.06 0.00 23.39; 0.03 0.00 21.71; 2.06 2.03 21.77; 0.04 2.03 20.09; 0.06 0.00 18.78; 2.05 2.03 18.91; 2.15 4.05 17.59; 3.32 2.03 16.55; 0.85 4.05 6.00; 0.85 2.03 8.03; 0.85 4.05 10.07; 0.86 2.03 12.13; 0.86 4.05 14.14; 2.88 2.03 6.00; 2.88 4.05 8.03; 2.89 2.03 10.09; 2.88 4.05 12.14; 2.87 2.03 14.19"}, "run_times": ["structure search with the learned potential PET-MAD and D3 (34 atoms): 96 s on 16 vCPUs (AMD EPYC).", "r²SCAN+rVV10 relaxation of the stack in our DFT code (34 atoms): 115 s on 16 vCPUs (AMD EPYC).", "r²SCAN+rVV10 gating of the stack with frozen ions in our DFT code (34 atoms): 140 s on 16 vCPUs (AMD EPYC).", "r²SCAN+rVV10 gating of the stack with relaxed ions in our DFT code (34 atoms): 1,086 s on 16 vCPUs (AMD EPYC).", "r²SCAN+rVV10 dielectric response of the bulk crystal in our DFT code (6 atoms): 29 s on 16 vCPUs (AMD EPYC)."]}